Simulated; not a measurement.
{"formula": "Pb4O2(SO4)(OH)2", "space_group": "P-1", "property": "band gap", "method": {"name": "HSE06, without phonons or spin–orbit coupling, but for the values that name the coupling", "program": "dft", "known_error": "In our tests on 150 semiconductors to which it gave 1 to 4 eV, HSE06 missed the measured gap by 0.3 eV on average, and was up to about 1 eV too narrow in ionic ones."}, "notes": ["HSE06's band edges were sought on its k-mesh, at points where the ground state's bands lie at or near their edges, and where its own levels pointed to a narrower gap. So a place that symmetry doesn't fix is usually taken from those bands, and is only rough.", "The change that spin–orbit coupling makes to the gap is from HSE06 made self-consistent with it.", "In our tests on 16 gaps under 4 eV, HSE06 with the coupling was 0.2 eV narrower than measured on average, and it can be 1 eV narrower in an ionic crystal.", "Coordinates of k are in the reciprocal axes of the conventional cell."], "structure": {"cell": {"a": 6.315, "b": 7.399, "c": 10.263, "alpha": 74.94, "beta": 79.34, "gamma": 87.71}, "sites": [["Pb", "2i", 0.1775, 0.0034, 0.1804], ["Pb", "2i", 0.2305, 0.4896, 0.1768], ["Pb", "2i", 0.2297, 0.6136, 0.5327], ["Pb", "2i", 0.2476, 0.117, 0.5059], ["H", "2i", 0.1339, 0.7127, 0.8367], ["H", "2i", 0.4585, 0.8387, 0.788], ["S", "2i", 0.2956, 0.2329, 0.8258], ["O", "2i", 0.041, 0.7446, 0.7692], ["O", "2i", 0.113, 0.8986, 0.414], ["O", "2i", 0.125, 0.3051, 0.7414], ["O", "2i", 0.1399, 0.4171, 0.407], ["O", "2i", 0.2639, 0.3135, 0.9453], ["O", "2i", 0.2785, 0.0262, 0.8693], ["O", "2i", 0.3998, 0.2025, 0.2475], ["O", "2i", 0.4901, 0.7092, 0.2617]], "relaxed_in": "r²SCAN+rVV10", "starting_structure": "a calculated one from the Materials Project"}, "values": {"band_gap_eV": 3.7, "gap_type": "indirect", "valence_top_at": "Γ", "conduction_bottom_at": "zone-boundary point k = (0.5, 0, 0)", "least_direct_gap_eV": 4.04, "least_direct_gap_at": "near k = (0.12, 0.01, −0.11)", "band_gap_with_spin_orbit_eV": 3.6, "least_direct_gap_with_spin_orbit_eV": 3.88}, "ground_state": {"method": "r²SCAN+rVV10", "program": "dft", "energy_above_hull_meV_per_atom": 0, "band_gap_eV": 3.05, "band_gap_with_spin_orbit_eV": 2.95, "magnetic_order": "none"}, "run_times": {"this_property": ["HSE06 single point with band energies, 2 runs (30 atoms): 40 s (12 k-points, bands at 2 k-points) and 62 s (18 k-points, bands at 5 k-points) on 16 vCPUs (AMD EPYC).", "HSE06+SOC single point with band energies (30 atoms, 12 k-points, bands at 2 k-points): 2.7 min on 32 vCPUs (AMD EPYC).", "Together these used 1.9 vCPU-hours."]}}